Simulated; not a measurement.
{"material": "amorphous Hf₅₉Bi₁₄Ba₆Te₂₁ oxide", "family": "optical oxide films and glasses", "design": {"base": "Hf", "second": "Ba", "second_percent": 6, "third": "Te", "third_percent": 21, "fourth": "Bi", "fourth_percent": 14}, "nominal_atomic_percent": {"Ba": 2.09, "Bi": 4.88, "Hf": 20.56, "O": 65.16, "Te": 7.32}, "method": "One cell of this glass, which learned potentials quenched from the melt and DFT then relaxed. One cell's values scatter about the glass's. Springs kept the hot anions from pairing. So fast a quench leaves more disorder than a real glass has, and the composition may really crystallise or unmix. VASP then calculated the cells in r²SCAN+rVV10 at one k-point, without spin. A cell counts as relaxed if no force is over 0.15 eV/Å. A learned potential proposes how the ions follow a strain or a field, and directions in which it slides are pinned. That can leave one cell's modulus a fifth too high. The moduli are Voigt's averages, an upper bound. Neighbours are counted within 1.32 times the cation's usual distance to its three nearest anions, and their means are over the cations. The mean bond length averages each kind of bond's median. The formation energy is from the elements' crystals and molecules, whose runs had their own cutoff and k-meshes, with no correction. The electrons' responses are plain r²SCAN's. The spectrum is of independent electrons on a finer mesh, with the empty bands raised by HSE06's shift. Tauc's line is fitted where α is 30,000 to 200,000 per cm, and no gap is given where it ends well below the cells' lowest transitions. The index is at 633 nm, from ε∞ in a finite field, with that spectrum's dispersion.", "check_against_measurements": {"summary": "Against measurements on dense films and bulk glasses of oxides and oxynitrides, this method's mean error, and its root-mean-square error in a change, were: density 1% low and 5% (45 cases); Young's modulus 18% low and 21% (29 cases); index 1% high and 3% (34 cases); dielectric constant κ 3% low and 37% (76 cases); Tauc gap 13% low and 23% (31 cases, and 1 with no value). Over amorphous materials of all sorts, they were 1% high and 2% for 50 bond lengths, and 1% high and 13% for 53 coordination numbers. No formation energy or thermal conductivity was compared.", "properties": {"density": {"bar": "met", "least_change_taken_as_resolved": "12%"}, "Young's modulus": {"bar": "missed, with an error in a change of 21% (23% among films), against a bar of 11% and 64% for predicting no change", "least_change_taken_as_resolved": "26%"}, "refractive index": {"bar": "missed, with an error in a change of 4.1% among films, against a bar of 3.5% and 19% for predicting no change", "least_change_taken_as_resolved": "7%"}, "dielectric constant κ": {"bar": "missed, with an error in a change of 37% (45% among films), against a bar of 15% and 90% for predicting no change", "least_change_taken_as_resolved": "57%"}, "Tauc gap": {"bar": "missed, with an error in a change of 23%, against a bar of 9% and 39% for predicting no change", "least_change_taken_as_resolved": "26%"}, "mean bond length": {"bar": "missed, with an error in a change of 2.7% among films, against a bar of 2% and 22% for predicting no change", "least_change_taken_as_resolved": "4%"}, "mean coordination number": {"bar": "missed, with an error in a change of 13% (15% among films), against a bar of 10% and 69% for predicting no change", "least_change_taken_as_resolved": "17%"}}}, "atoms_in_the_cell": {"Ba": 2, "Bi": 4, "Hf": 21, "O": 66, "Te": 8}, "density_g_per_cm3": 7.388, "youngs_modulus_gpa": 79.569, "mean_coordination": 5.571, "mean_bond_length_angstrom": 2.134, "formation_energy_ev_per_atom": -2.838, "static_dielectric_constant": 13.999, "refractive_index": 2.022, "tauc_gap_ev": 3.959, "bulk_modulus_gpa": 66.291, "shear_modulus_gpa": 30.604, "electronic_dielectric_constant": 3.929, "hse06_gap_between_levels_at_gamma_ev": 3.958, "failures": [], "structure_from_the_learned_potential": {"cubic_cell_side_angstrom": 11.61, "positions_angstrom": {"Ba": [[7.3, 4.124, 7.126], [7.515, 10.005, 10.714]], "Bi": [[9.676, 3.338, 1.155], [6.758, 9.947, 5.004], [11.336, 4.054, 8.712], [5.925, 4.783, 2.422]], "Hf": [[0.514, 6.54, 5.715], [4.879, 1.755, 9.597], [8.377, 6.664, 4.563], [2.621, 6.04, 3.005], [1.05, 8.472, 8.668], [5.694, 8.165, 2.234], [4.602, 10.208, 8.545], [8.783, 9.303, 2.704], [10.301, 9.567, 6.293], [0.62, 8.632, 3.282], [9.845, 1.209, 6.202], [9.78, 7.182, 8.832], [0.587, 6.582, 11.489], [7.035, 0.449, 7.529], [3.309, 9.224, 11.057], [3.342, 10.337, 2.752], [11.607, 0.258, 3.481], [3.254, 2.175, 3.236], [6.961, 7.884, 7.906], [2.63, 4.078, 6.497], [4.083, 0.848, 6.058]], "O": [[5.626, 2.035, 7.611], [5.007, 9.607, 3.646], [0.775, 5.386, 9.901], [10.231, 5.79, 5.164], [2.157, 7.703, 6.987], [9.138, 7.099, 2.459], [8.996, 8.528, 7.526], [0.204, 8.528, 5.274], [10.441, 5.605, 0.462], [7.144, 5.15, 4.079], [5.967, 1.816, 11.4], [7.216, 9.117, 1.361], [9.522, 9.858, 0.735], [8.448, 1.79, 7.65], [4.32, 9.245, 1.192], [7.065, 8.014, 3.706], [2.136, 2.64, 7.876], [9.549, 3.339, 5.933], [9.184, 8.625, 4.782], [0.185, 8.416, 1.185], [11.367, 7.247, 7.527], [5.413, 2.26, 2.624], [1.91, 5.985, 1.175], [1.341, 1.775, 3.264], [3.571, 2.706, 5.322], [9.563, 5.22, 8.624], [4.61, 6.5, 2.9], [6.544, 9.886, 7.768], [7.86, 10.864, 3.503], [8.698, 11.114, 6.535], [7.443, 6.756, 6.349], [2.0, 0.469, 6.202], [1.524, 10.529, 3.571], [3.763, 0.48, 8.149], [0.674, 6.614, 3.61], [2.022, 7.794, 10.543], [8.07, 4.631, 0.876], [0.707, 4.734, 6.899], [2.027, 10.304, 0.73], [0.004, 9.944, 7.9], [2.622, 8.321, 3.107], [6.247, 6.05, 8.741], [8.086, 1.926, 1.653], [3.99, 5.02, 7.543], [11.345, 1.546, 7.432], [3.27, 4.12, 2.862], [3.178, 2.241, 10.643], [3.393, 0.744, 1.605], [2.66, 9.681, 9.014], [5.277, 3.791, 9.675], [6.082, 0.102, 9.314], [11.43, 0.182, 1.39], [9.636, 4.197, 3.057], [4.781, 7.963, 7.65], [6.595, 6.547, 1.22], [10.956, 11.275, 5.381], [2.373, 5.597, 5.156], [6.03, 0.306, 5.78], [7.986, 7.7, 9.628], [5.072, 9.023, 10.102], [3.944, 10.074, 6.448], [11.11, 7.953, 10.087], [10.368, 1.804, 4.194], [3.799, 0.335, 4.111], [10.689, 9.973, 3.045], [3.8, 11.335, 10.706]], "Te": [[8.587, 6.505, 0.713], [2.412, 0.742, 11.558], [3.749, 8.213, 6.084], [4.587, 5.47, 9.303], [1.456, 0.817, 7.935], [6.396, 1.118, 1.49], [10.732, 3.796, 4.536], [11.359, 10.161, 0.36]]}}, "structure_relaxed_by_dft": {"cubic_cell_side_angstrom": 11.595, "positions_angstrom": {"Ba": [[7.262, 4.111, 7.084], [7.516, 9.993, 10.692]], "Bi": [[9.684, 3.368, 1.144], [6.783, 9.897, 5.018], [11.3, 4.013, 8.677], [5.883, 4.767, 2.386]], "Hf": [[0.532, 6.531, 5.713], [4.865, 1.745, 9.605], [8.355, 6.64, 4.534], [2.635, 6.048, 3.025], [1.053, 8.456, 8.652], [5.679, 8.169, 2.232], [4.587, 10.198, 8.553], [8.764, 9.302, 2.683], [10.272, 9.561, 6.263], [0.617, 8.62, 3.289], [9.826, 1.216, 6.168], [9.775, 7.158, 8.813], [0.602, 6.552, 11.473], [7.027, 0.431, 7.506], [3.283, 9.213, 11.056], [3.35, 10.349, 2.776], [0.011, 0.272, 3.468], [3.28, 2.182, 3.248], [6.956, 7.865, 7.884], [2.628, 4.076, 6.508], [4.089, 0.855, 6.075]], "O": [[5.572, 1.992, 7.556], [5.006, 9.591, 3.666], [0.773, 5.329, 9.906], [10.217, 5.779, 5.153], [2.162, 7.744, 6.94], [9.108, 7.089, 2.431], [8.992, 8.482, 7.486], [0.186, 8.51, 5.275], [10.428, 5.595, 0.484], [7.107, 5.136, 4.063], [5.961, 1.762, 11.403], [7.183, 9.154, 1.353], [9.522, 9.821, 0.736], [8.433, 1.787, 7.623], [4.279, 9.235, 1.213], [7.068, 8.014, 3.685], [2.112, 2.634, 7.872], [9.558, 3.342, 5.926], [9.17, 8.603, 4.751], [0.207, 8.404, 1.176], [11.383, 7.191, 7.538], [5.43, 2.266, 2.621], [1.942, 5.996, 1.183], [1.359, 1.788, 3.221], [3.565, 2.711, 5.324], [9.525, 5.199, 8.598], [4.618, 6.513, 2.908], [6.557, 9.872, 7.793], [7.853, 10.86, 3.507], [8.68, 11.087, 6.49], [7.417, 6.74, 6.315], [1.998, 0.487, 6.192], [1.521, 10.517, 3.56], [3.715, 0.484, 8.168], [0.675, 6.596, 3.612], [2.03, 7.758, 10.51], [8.046, 4.638, 0.851], [0.698, 4.707, 6.865], [1.987, 10.311, 0.714], [11.567, 9.909, 7.883], [2.629, 8.308, 3.179], [6.218, 6.04, 8.713], [8.095, 1.91, 1.591], [3.922, 5.035, 7.627], [11.32, 1.529, 7.422], [3.333, 4.136, 2.879], [3.204, 2.252, 10.682], [3.41, 0.739, 1.608], [2.644, 9.679, 9.024], [5.325, 3.76, 9.63], [6.05, 0.097, 9.292], [11.396, 0.176, 1.379], [9.58, 4.202, 3.064], [4.781, 7.989, 7.62], [6.583, 6.568, 1.193], [10.946, 11.275, 5.359], [2.404, 5.604, 5.173], [6.025, 0.269, 5.761], [7.98, 7.691, 9.606], [5.05, 9.014, 10.111], [3.918, 10.083, 6.454], [11.103, 7.917, 10.082], [10.362, 1.826, 4.168], [3.806, 0.346, 4.117], [10.683, 9.962, 3.041], [3.779, 11.325, 10.709]], "Te": [[8.556, 6.5, 0.693], [2.41, 0.758, 11.568], [3.761, 8.236, 6.053], [4.604, 5.437, 9.35], [1.451, 0.806, 7.926], [6.411, 1.108, 1.509], [10.706, 3.819, 4.517], [11.351, 10.142, 0.361]]}}, "run_times": ["melt and quench on the learned potential PET-MAD-S 1.6 (with VASP's single points, to correct its pressure), 6 runs (98 to 103 atoms): 7,524 to 14,434 s each on 4 vCPUs (AMD EPYC).", "r²SCAN+rVV10 relaxation in VASP, 6 runs (98 to 103 atoms): 389 to 810 s each on 16 vCPUs (AMD EPYC, Intel Xeon).", "r²SCAN response to a field in VASP, 4 runs (98 to 101 atoms): 1,085 to 3,189 s each on 16 vCPUs (AMD EPYC, Intel Xeon).", "r²SCAN+rVV10 force constants in VASP, 4 runs (98 to 101 atoms): 500 to 925 s each on 16 vCPUs (AMD EPYC, Intel Xeon).", "r²SCAN+rVV10 elastic constants in VASP, 6 runs (98 to 103 atoms): 1,249 to 3,059 s each on 16 vCPUs (AMD EPYC, Intel Xeon).", "HSE06 levels in VASP, 4 runs (98 to 101 atoms): 315 to 520 s each on 16 vCPUs (AMD EPYC, Intel Xeon).", "r²SCAN optical spectrum in VASP, 4 runs (98 to 101 atoms): 903 to 1,223 s each on 16 vCPUs (AMD EPYC).", "r²SCAN response to a field in VASP (again, by damped steps, as the Born charges had missed their sum rule), 2 runs (100 atoms): 2,678 to 3,795 s each on 16 vCPUs (AMD EPYC)."]}